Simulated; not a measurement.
{"property": "capture of carriers at a defect's level", "host": "wurtzite GaN", "formula": "GaN", "space_group": "P6_3mc", "defect": "Mn on a site of Ga", "symbol": "Mn_Ga", "level": "(0/-1)", "series": ["Capture at the levels of Mn_Ga in wurtzite GaN", "Capture at the (0/-1) level of Mn_Ga in wurtzite GaN, alone and with a neighbouring defect", "Capture at the (0/-1) level of defects on a site of Ga in wurtzite GaN", "Capture at the (0/-1) level of Mn on a cation's site, in several hosts"], "method": "Every value is calculated by DFT, and not measured, in our plane-wave PAW DFT code. Each is under its method's name: the screened hybrid HSE06; DD-r²SCAN, which is r²SCAN with a share of 1/ε∞ = 0.184 of unscreened exact exchange; the middle-range hybrid HISS; or plain r²SCAN, whose gap is too narrow. The cell has 156 sites, on r²SCAN's lattice, with one mean-value k-point and smooth cutoffs centred on 480 eV (HSE06 and HISS) and 510 eV (DD-r²SCAN and r²SCAN). Each charge's start came from a search of many sites, shapes and spins in r²SCAN and HSE06, on an earlier build. HSE06 relaxed those starts. To find two states that a downhill path joins, one charge's structure is then given the other charge and relaxed. Each method relaxed both states at those spins, and followed each along the line through the minima, with closed shells kept unpolarised. Lower electronic states were searched for at both minima's structures, and not at the other points. The points take a looser SCF tolerance than the default, which moved a test's energy by under 0.2 meV. Where the carrier leaves its orbital on the defect, the difference of the two curves is extended as a straight line. Levels have Kumagai and Oba's correction (Phys. Rev. B 89, 195205), and count from that method's own band edges. The ions beyond the cell are added, as a second vibration that a point charge displaces, to the relaxation energies, Huang–Rhys factors, light, barriers and cross-sections. Cross-sections follow Alkauskas, Yan and Van de Walle (Phys. Rev. B 90, 075202), on each method's anharmonic curves. All take HSE06's electron–phonon coupling with the bands within 26 meV of the edge, uncorrected for the cell's charge, and a point charge's Sommerfeld factor at HSE06's harmonic mean mass. That analysis is by our own code. There is no spin–orbit coupling, dispersion term, vibrational entropy or narrowing of the gap by vibrations.", "lab_check": {"result": "This kind missed most of the marks that were set before it was compared with measurements. Only its levels passed. The figures are HSE06's, mostly for Si, Ge and GaN, and no gate oxide or silicon nitride was checked.", "levels": "Passed in HSE06 and DD-r²SCAN, and missed in the other two. 55 of 57 were found, and missed by 0.13 eV on average (10% of the gap), and by up to 0.67. DD-r²SCAN's missed by 0.13, HISS's by 0.18 and r²SCAN's by 0.28. Differences within a host missed by 0.14 eV, which is 90% of their mean size, though those over 0.2 eV had the right sign in 93% of pairs. The only three in oxides (Ga₂O₃ and ZnO) were all about 0.4 eV too shallow (34 to 71% of their depth). HSE06's gaps of GaN and AlN are 8% too narrow, and the other hybrids' 5 to 16% too wide. Oxides' gaps may be further off.", "relaxation_energies": "Missed. 20 were too large by 0.17 eV on average (53% of the measured mean), as an offset and not a factor, and the other hybrids' were larger still. In GaN about 0.07 eV of that comes from how the measured ones are defined. Changes within a host were good to 28%, and those over 0.1 eV had the right sign in 96% of pairs. Ten phonon energies were 37% too low, largely as they leave out the ions beyond the cell.", "light": "Missed. All 16 energies were too low, by 0.45 eV on average (17%; DD-r²SCAN's missed by 12% and HISS's by 11%) and by up to 1.3 in ZnO, though changes over 0.2 eV within a host all had the right sign. Ten widths in GaN were within 11% on average, but their order was unreliable.", "cross_sections": "Missed badly. 30 of 44 got a value. The 16 that release under three times their relaxation energy were off by a median factor of 10, and by up to 10⁵. The other 14 were off by a median factor of about 6,000, and by up to 10¹⁰ or more, nearly all too low, as were all 7 at attractive centres.", "barriers": "Missed. The cross-sections' own had a value for only 11, which missed by 0.02 eV on average, or as much as their size. Of the 16 classical barriers on the curves, 8 were under 0.1 eV, and the rest were 0.12 to 2.3 eV. So a high barrier or a small cross-section here doesn't show that the real capture is slow."}, "known_error": "A random sample, of 69 levels of 25 defects, was repeated in HSE06 in a cell about twice as large, at one k-point. In gaps over 2 eV the levels moved by 0.3% of the gap on average, the relaxation energies by 1.5% of their mean and the barriers by 5% of theirs. In narrower gaps those were 1.3%, 7% and 27%, the last mostly in a few cases. Cross-sections typically moved under twofold, but at worst by over 10⁵ (in Ge). By the later, fuller set of those repeats, about one in nine distances between the minima, and one in seven Huang–Rhys factors, moved by 10% or more. Searching 26 crossings in all coordinates changed their barriers by about 20% of their mean, and lowered 5 by over 0.1 eV. In a small cell, VASP's HSE06 repeated 172 sums of the two relaxation energies to 0.3% of their mean in the wider gaps, and to 0.5% in the narrower. In one more it ended in another electronic state, and was 55% higher. A barrier that rests on an extended curve is rough. Searching 61 defects again, with three times the random moves, found a lower state at 7 of their 183 stable charges (4%).", "definitions": "Q is the mass-weighted distance along the straight line from the higher charge's minimum (x = 0) to the lower's (x = 1). A charge's relaxation energy is its energy at the other's structure above its own minimum. Its phonon energy is from the cell's curvature along Q about that minimum, and its Huang–Rhys factor counts the phonons in its relaxation. A barrier on the curves is the least classical energy at which the two states meet, with the carrier at its band's edge. Tunnelling or a crossing off the line can make a real activation energy far lower, and a repulsive centre's field adds to it. Marcus's is (released − λ)²/4λ, for the mean relaxation energy λ, where the two are within twofold. A capture is inverted if it releases more than the final charge's relaxation energy. Light's energies are vertical ones, between the level and that band's edge. They're given where they lie in the gap and both charges keep the carrier on the defect, and don't show that it glows. A width is at half height, for a Gaussian. It takes one vibration along the line for all those in the cell, and so is narrower than they would give wherever soft and stiff ones both take part. A cross-section is for direct capture by many phonons alone, into one final structure, and is the coefficient over √(3kT/m), with the density-of-states mass. It leaves out capture through excited or hydrogen-like states, other vibrations, Auger capture and light, so a real one can be far larger. The carrier is taken to be in its band, though many oxides trap holes by themselves. A host's atom between the sites, with an empty site beside it, has sometimes just swung aside by about 1 Å, with its bonds whole. A small v is a vacancy.", "band_gap_eV": {"HSE06": 3.21, "DD-r²SCAN": 3.69, "HISS": 4.06, "r²SCAN": 2.36}, "level_above_valence_band_eV": {"HSE06": 1.61, "DD-r²SCAN": 1.76, "HISS": 1.68, "r²SCAN": 1.42}, "distance_between_the_minima_u½Å": {"HSE06": 1.22, "DD-r²SCAN": 1.21, "HISS": 1.24, "r²SCAN": 1.16}, "longest_move_of_an_atom_Å": {"HSE06": 0.17, "DD-r²SCAN": 0.16, "HISS": 0.17, "r²SCAN": 0.15}, "part_of_each_relaxation_energy_from_ions_beyond_the_cell_eV": 0.14, "states": [{"charge": 0, "net_spin_μB": 4, "structure_in_HSE06": "One Mn lies on a 4-fold site of Ga, with 4 N at 1.91 to 2.00 Å.", "relaxation_energy_eV": {"HSE06": 0.65, "DD-r²SCAN": 0.64, "HISS": 0.71, "r²SCAN": 0.57}, "phonon_energy_meV": {"HSE06": 57, "DD-r²SCAN": 57, "HISS": 60, "r²SCAN": 55}, "Huang_Rhys_factor": {"HSE06": 10.0, "DD-r²SCAN": 10.0, "HISS": 11.0, "r²SCAN": 9.4}}, {"charge": -1, "net_spin_μB": 5, "structure_in_HSE06": "One Mn lies on a 4-fold site of Ga, with 4 N at 2.07 to 2.08 Å.", "relaxation_energy_eV": {"HSE06": 0.72, "DD-r²SCAN": 0.72, "HISS": 0.81, "r²SCAN": 0.62}, "phonon_energy_meV": {"HSE06": 55, "DD-r²SCAN": 55, "HISS": 58, "r²SCAN": 53}, "Huang_Rhys_factor": {"HSE06": 12.0, "DD-r²SCAN": 12.0, "HISS": 13.0, "r²SCAN": 11.0}}], "electron_capture": {"reaction": "Mn_Ga(0) + e⁻ → Mn_Ga(-1)", "centre": "neutral", "energy_released_eV": {"HSE06": 1.6, "DD-r²SCAN": 1.93, "HISS": 2.37, "r²SCAN": 0.94}, "barrier_on_the_curves_eV": {"r²SCAN": 0.04}, "Marcus's_barrier_eV": {"HSE06": 0.31, "DD-r²SCAN": 0.57, "HISS": 0.86, "r²SCAN": 0.05}, "emitted_light_eV": {"HSE06": 0.88, "DD-r²SCAN": 1.2, "HISS": 1.56, "r²SCAN": 0.32}, "its_width_at_0_K_eV": {"HSE06": 0.52, "DD-r²SCAN": 0.52, "HISS": 0.56}, "absorbed_light_that_frees_the_carrier_eV": {"HSE06": 2.25, "DD-r²SCAN": 2.57, "HISS": 3.08, "r²SCAN": 1.51}, "doubts_on_the_cross_section": "The coupling is that of one of several orbitals of nearly the same energy, so the carrier's own may differ.", "direct_multiphonon_cross_section_at_300_K_cm²": {"HSE06": 9.6e-20, "DD-r²SCAN": 2.8e-21, "HISS": 7.7e-23, "r²SCAN": 5.4e-18}, "its_range_among_the_hybrids_in_decades": 3.1, "in_HSE06": {"coupling_eV_per_u½Å": 0.0027, "coupling_taken_at": "Mn_Ga(-1)", "Sommerfeld_factor_at_300_K": 1.0, "coefficient_at_300_K_cm³_per_s": 2.5e-12, "cross_section_cm²": {"150 K": 8e-20, "450 K": 1.6e-19}, "its_activation_energy_near_300_K_eV": 0.02}}, "hole_capture": {"reaction": "Mn_Ga(-1) + h⁺ → Mn_Ga(0)", "centre": "attractive", "energy_released_eV": {"HSE06": 1.61, "DD-r²SCAN": 1.76, "HISS": 1.68, "r²SCAN": 1.42}, "barrier_rests_on_an_extended_curve_in": "HSE06, DD-r²SCAN and r²SCAN", "Marcus's_barrier_eV": {"HSE06": 0.31, "DD-r²SCAN": 0.42, "HISS": 0.28, "r²SCAN": 0.29}, "emitted_light_eV": {"HSE06": 0.96, "DD-r²SCAN": 1.12, "HISS": 0.98, "r²SCAN": 0.85}, "its_width_at_0_K_eV": {"HSE06": 0.45, "DD-r²SCAN": 0.44, "HISS": 0.46, "r²SCAN": 0.42}, "absorbed_light_that_frees_the_carrier_eV": {"HSE06": 2.33, "DD-r²SCAN": 2.49, "HISS": 2.49, "r²SCAN": 2.04}, "doubts_on_the_cross_section": "An attractive centre often captures much faster through its hydrogen-like states.", "direct_multiphonon_cross_section_at_300_K_cm²": {"HSE06": 5.1e-19, "DD-r²SCAN": 4.6e-20, "HISS": 2.1e-19, "r²SCAN": 1.1e-18}, "its_range_among_the_hybrids_in_decades": 1.0, "in_HSE06": {"coupling_eV_per_u½Å": 0.0033, "coupling_taken_at": "Mn_Ga(0)", "Sommerfeld_factor_at_300_K": 12.0, "coefficient_at_300_K_cm³_per_s": 5.1e-12, "cross_section_cm²": {"150 K": 4.7e-19, "450 K": 9.4e-19}, "its_activation_energy_near_300_K_eV": 0.03}}, "agreement_between_methods": {"the_level_lies": {"in the gap's upper half": "HSE06 and r²SCAN", "in the gap's lower half": "DD-r²SCAN and HISS"}, "the_lower_barrier_on_the_curves_is": {"the electron's": "HSE06, DD-r²SCAN and r²SCAN", "the hole's": "HISS"}, "the_electron's_capture_is": {"inverted": "HSE06, DD-r²SCAN, HISS and r²SCAN"}, "the_hole's_capture_is": {"inverted": "HSE06, DD-r²SCAN, HISS and r²SCAN"}, "range_of_λ_among_the_hybrids_as_percent_of_its_mean": 10}, "atoms_in_HSE06": {"orbital_that_takes_the_carrier": "By Löwdin's projections at x = 0.5 and one k-point, which can make like atoms differ, it has 45% on Mn1 (mostly d), 25% on N1 (mostly p) and 6% on N2 (mostly p), and 2% on the half of the atoms that is furthest from the defect.", "bonds_and_near_distances_that_change_most_Å_from_0_to_-1": ["N1–Mn1 1.909 → 2.076", "N2–Mn1 1.990 → 2.073", "N3–Mn1 2.002 → 2.073", "N4–Mn1 2.003 → 2.073", "N1–Ga2 1.974 → 1.905", "Ga1–N1 1.974 → 1.905"], "columns": "atom | place at x = 0, in Å from the defect's middle | move to x = 1, in Å | moments at x = 0 and 1, in μB | Bader charges likewise", "nearest_atoms": ["Mn1 | 0.00 0.00 0.00 | 0.00 0.00 0.00 | 3.65 4.41 | 1.57 1.32", "N1 | -0.01 0.00 1.91 | 0.01 0.00 0.17 | -0.05 0.07 | -1.57 -1.72", "N2 | -1.64 -0.94 -0.62 | -0.05 -0.03 -0.06 | 0.06 0.07 | -1.68 -1.73", "N3 | 1.65 -0.94 -0.63 | 0.05 -0.03 -0.05 | 0.07 0.07 | -1.69 -1.73", "N4 | 0.01 1.90 -0.63 | 0.00 0.06 -0.05 | 0.07 0.07 | -1.69 -1.73", "Ga1 | 1.61 -0.93 2.57 | -0.02 0.01 0.03 | 0.01 0.02 | 1.69 1.69", "Ga2 | 0.00 1.86 2.57 | 0.00 -0.03 0.03 | 0.01 0.02 | 1.69 1.69"]}, "curves_in_HSE06": {"columns": "x | Q in u½Å | the cell's energy in eV above its own minimum, of Mn_Ga(0) | of Mn_Ga(-1). Brackets mark a point that the curve leaves out, as one charge's electrons are changing their state there or before it, and a dash one that wasn't obtained.", "points": ["-1.87 | -2.29 | 2.626 | (5.025)", "-1.42 | -1.73 | 1.423 | 3.740", "-0.97 | -1.18 | 0.623 | 2.401", "-0.50 | -0.61 | 0.157 | 1.350", "0.00 | 0.00 | 0.000 | 0.576", "0.25 | 0.30 | 0.035 | 0.318", "0.50 | 0.61 | 0.136 | 0.139", "0.75 | 0.91 | 0.296 | 0.034", "1.00 | 1.22 | 0.508 | 0.000", "1.50 | 1.83 | (0.997) | 0.132", "2.08 | 2.54 | – | 0.585", "2.70 | 3.29 | – | 1.383", "3.38 | 4.12 | – | 2.580"]}, "host_crystal": {"primitive_cell_Å": ["3.1839 0.0000 0.0000", "-1.5920 2.7574 0.0000", "0.0000 0.0000 5.1846"], "supercell_matrix": [[3, -1, 1], [-2, -3, 2], [1, -2, -2]], "nearest_image_Å": 12.6, "means_over_directions_in_r²SCAN": {"optical_permittivity": 5.43, "static_permittivity": 9.95, "mean_longitudinal_optical_phonon_meV": 91}, "masses_of_one_band_and_valley_in_HSE06": {"electron": {"density_of_states": 0.2, "harmonic_mean": 0.2}, "hole": {"density_of_states": 1.4, "harmonic_mean": 0.51}}}, "run_times": ["HSE06 relaxation and search for lower electronic states in our DFT code, 3 runs (156 atoms): 28 to 76 s each on one H200.", "HSE06 in our DFT code: both charges' relaxations, the points of both curves, and the searches for lower electronic states (156 atoms): 259 s on one H200.", "HSE06 relaxation of the perfect supercell, and band edges in the primitive cell, in our DFT code (156 atoms): 19 s on one H200.", "HSE06 electron–phonon couplings with the band edges in our DFT code (156 atoms): 137 s on one H200.", "DD-r²SCAN in our DFT code: both charges' relaxations, the points of both curves, and the searches for lower electronic states (156 atoms): 290 s on one H200.", "DD-r²SCAN relaxation of the perfect supercell, and band edges in the primitive cell, in our DFT code (156 atoms): 17 s on one H200.", "HISS in our DFT code: both charges' relaxations, the points of both curves, and the searches for lower electronic states (156 atoms): 286 s on one H200.", "HISS relaxation of the perfect supercell, and band edges in the primitive cell, in our DFT code (156 atoms): 28 s on one H200.", "r²SCAN in our DFT code: both charges' relaxations, the points of both curves, and the searches for lower electronic states (156 atoms): 895 s on 32 vCPUs (AMD EPYC).", "r²SCAN relaxation of the perfect supercell, and band edges in the primitive cell, in our DFT code (156 atoms): 12 s on one H200."]}